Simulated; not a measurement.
{"series": "Capture at the levels of Nb_Mg in rock-salt MgO", "what_changes": "the charge", "about": "These values are gathered from the members' own records, and the series may have further members that aren't given here. A pair of members is compared in the methods that have both. The methods disagree on it if two put it in opposite orders, each by more than any stated margin, and it's otherwise too close to tell if one is within that margin. Signs are counted likewise. A percentage is null where the mean size is within the margin. Agreement between methods doesn't show that they're right.", "quantities": [{"quantity": "the level above the valence band, in eV", "methods_and_checks": ["DFT, in supercells of 120 to 224 sites, with the screened hybrid HSE06, r²SCAN with 1/ε∞ of exact exchange (DD-r²SCAN), the middle-range hybrid HISS and plain r²SCAN. Each has its own band edges and its own curves, along the line between the two charges' minima. A small v is a vacancy. HSE06's levels passed their lab check, missing 55 measured ones, mostly in Si, Ge and GaN, by 0.13 eV on average (10% of the gap), while HISS's and r²SCAN's failed it. HSE06's differences within a host missed by 0.14 eV, nearly their own mean size, its only three in oxides were about 0.4 eV too shallow, and no gate oxide or silicon nitride was checked."], "members": [{"member": "(+3/+2)", "note": "Its own record has further notes.", "HSE06": 2.65, "DD-r²SCAN": 3.52, "HISS": 3.04, "r²SCAN": 1.98}, {"member": "(+2/+1)", "note": "Its own record has further notes.", "HSE06": 3.64, "DD-r²SCAN": 4.56, "HISS": 4.15, "r²SCAN": 2.88}, {"member": "(+1/0)", "note": "Its own record has further notes.", "HSE06": 4.66, "DD-r²SCAN": 5.68, "HISS": 5.31, "r²SCAN": 3.87}], "agreement": {"margin": 0.03, "all methods": {"on_each_member's_sign": {"disagree": 0}, "on_each_pair's_order": {"disagree": 0}}, "DD-r²SCAN against HSE06": {"on_each_member's_sign": {"disagree": 0}, "on_each_pair's_order": {"disagree": 0}, "mean_difference": 0.937, "mean_absolute_difference_as_percent_of_the_mean_size": 25.7, "mean_absolute_difference_in_changes_between_members_as_percent_of_their_mean_size": 7.5}, "HISS against HSE06": {"on_each_member's_sign": {"disagree": 0}, "on_each_pair's_order": {"disagree": 0}, "mean_difference": 0.517, "mean_absolute_difference_as_percent_of_the_mean_size": 14.2, "mean_absolute_difference_in_changes_between_members_as_percent_of_their_mean_size": 12.9}, "r²SCAN against HSE06": {"on_each_member's_sign": {"disagree": 0}, "on_each_pair's_order": {"disagree": 0}, "mean_difference": -0.74, "mean_absolute_difference_as_percent_of_the_mean_size": 20.3, "mean_absolute_difference_in_changes_between_members_as_percent_of_their_mean_size": 6.0}}}, {"quantity": "the mean of the two charges' relaxation energies, in eV", "methods_and_checks": ["DFT, in supercells of 120 to 224 sites, with the screened hybrid HSE06, r²SCAN with 1/ε∞ of exact exchange (DD-r²SCAN), the middle-range hybrid HISS and plain r²SCAN. Each has its own band edges and its own curves, along the line between the two charges' minima. A small v is a vacancy. These missed their lab check: 20 in HSE06, mostly in GaN, were too large by 0.17 eV on average (53% of their mean), as an offset and not a factor, though changes within a host were good to 28%."], "members": [{"member": "(+3/+2)", "note": "Its own record has further notes.", "HSE06": 1.26, "DD-r²SCAN": 1.35, "HISS": 1.35, "r²SCAN": 1.2}, {"member": "(+2/+1)", "note": "Its own record has further notes.", "HSE06": 1.28, "DD-r²SCAN": 1.36, "HISS": 1.36, "r²SCAN": 1.22}, {"member": "(+1/0)", "note": "Its own record has further notes.", "HSE06": 1.24, "DD-r²SCAN": 1.31, "HISS": 1.31, "r²SCAN": 1.21}], "agreement": {"margin": 0.03, "all methods": {"on_each_member's_sign": {"disagree": 0}, "on_each_pair's_order": {"agree": 0, "disagree": 0}}, "DD-r²SCAN against HSE06": {"on_each_member's_sign": {"disagree": 0}, "on_each_pair's_order": {"disagree": 0}, "mean_difference": 0.08, "mean_absolute_difference_as_percent_of_the_mean_size": 6.3, "mean_absolute_difference_in_changes_between_members_as_percent_of_their_mean_size": null}, "HISS against HSE06": {"on_each_member's_sign": {"disagree": 0}, "on_each_pair's_order": {"disagree": 0}, "mean_difference": 0.08, "mean_absolute_difference_as_percent_of_the_mean_size": 6.3, "mean_absolute_difference_in_changes_between_members_as_percent_of_their_mean_size": null}, "r²SCAN against HSE06": {"on_each_member's_sign": {"disagree": 0}, "on_each_pair's_order": {"agree": 0, "disagree": 0}, "mean_difference": -0.05, "mean_absolute_difference_as_percent_of_the_mean_size": 4.0, "mean_absolute_difference_in_changes_between_members_as_percent_of_their_mean_size": null}}}, {"quantity": "the classical barrier to capturing an electron, in eV, where the level is in the gap and the curves give one under 2.5", "methods_and_checks": ["DFT, in supercells of 120 to 224 sites, with the screened hybrid HSE06, r²SCAN with 1/ε∞ of exact exchange (DD-r²SCAN), the middle-range hybrid HISS and plain r²SCAN. Each has its own band edges and its own curves, along the line between the two charges' minima. A small v is a vacancy. These missed their lab check: half of 16 in HSE06 were 0.12 to 2.3 eV where the measured activation energy is under 0.09, so a high one doesn't show that the real capture is slow."], "members": [{"member": "(+3/+2)", "note": "Its own record has further notes. HSE06's, HISS's and r²SCAN's rest on an extended curve."}, {"member": "(+2/+1)", "note": "Its own record has further notes. HSE06's, DD-r²SCAN's, HISS's and r²SCAN's rest on an extended curve."}, {"member": "(+1/0)", "note": "Its own record has further notes.", "HSE06": 0.08, "r²SCAN": 0.07}]}, {"quantity": "the classical barrier to capturing a hole, in eV, where the level is in the gap and the curves give one under 2.5", "methods_and_checks": ["DFT, in supercells of 120 to 224 sites, with the screened hybrid HSE06, r²SCAN with 1/ε∞ of exact exchange (DD-r²SCAN), the middle-range hybrid HISS and plain r²SCAN. Each has its own band edges and its own curves, along the line between the two charges' minima. A small v is a vacancy. These missed their lab check: half of 16 in HSE06 were 0.12 to 2.3 eV where the measured activation energy is under 0.09, so a high one doesn't show that the real capture is slow."], "members": [{"member": "(+3/+2)", "note": "Its own record has further notes."}, {"member": "(+2/+1)", "note": "Its own record has further notes. HSE06's, DD-r²SCAN's, HISS's and r²SCAN's rest on an extended curve."}, {"member": "(+1/0)", "note": "Its own record has further notes. HSE06's and r²SCAN's rest on an extended curve."}]}]}